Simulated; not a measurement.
{"formula": "Sc4Ir7Ga6", "space_group": "Im-3m", "property": "electric field gradients and quadrupole couplings", "method": {"name": "r²SCAN", "program": "dft", "known_error": "These runs use's own PAW data, which differ from the ground state's."}, "notes": ["The gradients are for atoms at rest. Vzz is the tensor's principal value of largest size. A coupling is the size of eQVzz/h, for the isotope's tabulated quadrupole moment Q (Stone, IAEA, INDC(NDS)-0833, 2021). A site's number counts its element's sites in the structure's order.", "Spin–orbit coupling is left out, which can move the gradients at and beside Ir. In our tests it moved some heavy elements' by next to nothing, and Bi's in Bi₂Se₃ by over half."], "caution": "Some of these results are doubtful; see the notes after them.", "structure": {"cell": {"a": 8.15}, "sites": [["Sc", "8c", 0.25, 0.25, 0.25], ["Ir", "2a", 0, 0, 0], ["Ir", "12d", 0.25, 0, 0.5], ["Ga", "12e", 0.3083, 0, 0]], "relaxed_in": "r²SCAN", "starting_structure": "a calculated one from the Alexandria database"}, "values": {"sites": {"Sc": {"Vzz_1e21_V_per_m2": 6.25, "asymmetry": 0.0, "isotope": "45Sc", "quadrupole_coupling_size_MHz": 33.3, "highest_NQR_line_MHz": 7.13}, "Ir1": {"Vzz_1e21_V_per_m2": 0.0}, "Ir2": {"Vzz_1e21_V_per_m2": -1.56, "asymmetry": 0.0, "Vzz_axis": "along ⟨100⟩", "isotope": "191Ir", "quadrupole_coupling_size_MHz": 30.7, "highest_NQR_line_MHz": 15.4}, "Ga": {"Vzz_1e21_V_per_m2": -1.99, "asymmetry": 0.0, "isotope": "69Ga", "quadrupole_coupling_size_MHz": 8.23, "highest_NQR_line_MHz": 4.12}}}, "ground_state": {"method": "r²SCAN", "program": "dft", "energy_above_hull_meV_per_atom": 13, "magnetic_order": "none"}, "notes_on_the_results": {"notes": ["By Löwdin's projections in the DFT code, Ir2's d orbitals hold 8.05 electrons, and dxy + dx²−y² − (dxz + dyz)/2 − dz² is +0.21, with z along the axis of Vzz. These counts move charge from anions to cations, so they compare only between sites with like neighbours, and to about 0.03 electron. A positive imbalance makes Vzz more positive, but uneven p orbitals, which aren't counted, often outweigh it.", "The gradient at Ir2 is less sure than the known error says.", "At Sc and Ga, a coarser mesh of k-points may change the gradient by up to a quarter, or by 0.04 × 10²¹ V/m² where it is small."]}, "run_times": {"this_property": ["r²SCAN single point with electric field gradients (17 atoms, 9×9×9 k-mesh): 72 s on 4 vCPUs (Intel Xeon).", "r²SCAN single point with electric field gradients on a coarser k-mesh as a check (17 atoms, 7×7×7 k-mesh): 18 s on 4 vCPUs (Intel Xeon).", "r²SCAN single point (17 atoms, 7×7×7 k-mesh): 28 s on 4 vCPUs (AMD EPYC).", "Together these used 7.9 vCPU-minutes."]}}